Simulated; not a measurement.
{"series": "W on Ga in α-Ga₂O₃", "what_changes": "the dopant's concentration, and with it the shape of its ordered array", "about": "These values are gathered from the members' own records, and the series may have further members that aren't given here. A pair of members is compared in the methods that have both. The methods disagree on it if two put it in opposite orders, each by more than any stated margin, and it's otherwise too close to tell if one is within that margin. Signs are counted likewise. A percentage is null where the mean size is within the margin. Agreement between methods doesn't show that they're right.", "quantities": [{"quantity": "free electrons for each dopant, with holes negative", "methods_and_checks": ["Plane-wave PAW calculations in VASP 6.6.1 (our patched build) of ordered supercells with the undoped lattice, on r²SCAN's structures (with rVV10 in a layered host), with no spin–orbit coupling. Our own script unfolds their bands onto the host's."], "members": [{"member": "1.56% of the Ga sites (6.5×10²⁰ cm⁻³)", "note": "In r²SCAN, TASK and LAK it has a moment. In r²SCAN a band edge isn't well defined. In TASK and LAK other states lie between the host's edges, so the cell's own gap is narrower.", "r²SCAN": 0.0, "TASK": 0.0, "LAK": 0.0}, {"member": "3.12% of the Ga sites (1.3×10²¹ cm⁻³)", "note": "In HSE06, r²SCAN, TASK and LAK it has a moment. In r²SCAN a band edge isn't well defined. In HSE06, TASK and LAK other states lie between the host's edges, so the cell's own gap is narrower.", "HSE06": 0.0, "r²SCAN": 0.0, "TASK": 0.0, "LAK": 0.0}, {"member": "6.25% of the Ga sites (2.6×10²¹ cm⁻³)", "note": "In HSE06, r²SCAN, TASK and LAK it has a moment. In r²SCAN a band edge isn't well defined. In HSE06, TASK and LAK other states lie between the host's edges, so the cell's own gap is narrower.", "HSE06": 0.0, "r²SCAN": 0.0, "TASK": 0.0, "LAK": 0.0}], "agreement": {"margin": 0.15, "all methods": {"on_each_member's_sign": {"agree": 0, "disagree": 0, "too_close_to_tell": 3}, "on_each_pair's_order": {"agree": 0, "disagree": 0, "too_close_to_tell": 3}}, "TASK against r²SCAN": {"on_each_member's_sign": {"agree": 0, "disagree": 0, "too_close_to_tell": 3}, "on_each_pair's_order": {"agree": 0, "disagree": 0, "too_close_to_tell": 3}, "mean_difference": 0.0, "mean_absolute_difference_as_percent_of_the_mean_size": null, "mean_absolute_difference_in_changes_between_members_as_percent_of_their_mean_size": null}, "LAK against r²SCAN": {"on_each_member's_sign": {"agree": 0, "disagree": 0, "too_close_to_tell": 3}, "on_each_pair's_order": {"agree": 0, "disagree": 0, "too_close_to_tell": 3}, "mean_difference": 0.0, "mean_absolute_difference_as_percent_of_the_mean_size": null, "mean_absolute_difference_in_changes_between_members_as_percent_of_their_mean_size": null}, "HSE06 against r²SCAN": {"on_each_member's_sign": {"agree": 0, "disagree": 0, "too_close_to_tell": 2}, "on_each_pair's_order": {"agree": 0, "disagree": 0, "too_close_to_tell": 1}, "mean_difference": 0.0, "mean_absolute_difference_as_percent_of_the_mean_size": null, "mean_absolute_difference_in_changes_between_members_as_percent_of_their_mean_size": null}}}, {"quantity": "the gap between the cell's own filled and empty bands, at the undoped lattice, in eV", "methods_and_checks": ["Plane-wave PAW calculations in VASP 6.6.1 (our patched build) of ordered supercells with the undoped lattice, on r²SCAN's structures (with rVV10 in a layered host), with no spin–orbit coupling. Our own script unfolds their bands onto the host's. It's over the k-points that were run, and counts the dopant's own bands. It's negative where they overlap, and isn't given where the carriers are clearly free or a band is partly filled. "], "members": [{"member": "1.56% of the Ga sites (6.5×10²⁰ cm⁻³)", "note": "In r²SCAN, TASK and LAK it has a moment. In r²SCAN a band edge isn't well defined. In TASK and LAK other states lie between the host's edges, so the cell's own gap is narrower.", "r²SCAN": -0.009, "TASK": 0.75, "LAK": 0.223}, {"member": "3.12% of the Ga sites (1.3×10²¹ cm⁻³)", "note": "In HSE06, r²SCAN, TASK and LAK it has a moment. In r²SCAN a band edge isn't well defined. In HSE06, TASK and LAK other states lie between the host's edges, so the cell's own gap is narrower.", "HSE06": 0.872, "r²SCAN": 0.002, "TASK": 0.767, "LAK": 0.24}, {"member": "6.25% of the Ga sites (2.6×10²¹ cm⁻³)", "note": "In HSE06, r²SCAN, TASK and LAK it has a moment. In r²SCAN a band edge isn't well defined. In HSE06, TASK and LAK other states lie between the host's edges, so the cell's own gap is narrower.", "HSE06": 0.994, "r²SCAN": 0.046, "TASK": 0.873, "LAK": 0.351}], "agreement": {"margin": 0.01, "all methods": {"on_each_member's_sign": {"agree": 1, "disagree": 0, "too_close_to_tell": 2}, "on_each_pair's_order": {"agree": 3, "disagree": 0}}, "TASK against r²SCAN": {"on_each_member's_sign": {"agree": 1, "disagree": 0, "too_close_to_tell": 2}, "on_each_pair's_order": {"agree": 3, "disagree": 0}, "mean_difference": 0.784, "mean_absolute_difference_as_percent_of_the_mean_size": 4124.6, "mean_absolute_difference_in_changes_between_members_as_percent_of_their_mean_size": 123.6}, "LAK against r²SCAN": {"on_each_member's_sign": {"agree": 1, "disagree": 0, "too_close_to_tell": 2}, "on_each_pair's_order": {"agree": 3, "disagree": 0}, "mean_difference": 0.258, "mean_absolute_difference_as_percent_of_the_mean_size": 1359.6, "mean_absolute_difference_in_changes_between_members_as_percent_of_their_mean_size": 132.7}, "HSE06 against r²SCAN": {"on_each_member's_sign": {"agree": 1, "disagree": 0, "too_close_to_tell": 1}, "on_each_pair's_order": {"agree": 1, "disagree": 0}, "mean_difference": 0.909, "mean_absolute_difference_as_percent_of_the_mean_size": 3787.5, "mean_absolute_difference_in_changes_between_members_as_percent_of_their_mean_size": 177.3}}}, {"quantity": "the change in the gap between the host's band edges, at the undoped lattice, in eV", "methods_and_checks": ["Plane-wave PAW calculations in VASP 6.6.1 (our patched build) of ordered supercells with the undoped lattice, on r²SCAN's structures (with rVV10 in a layered host), with no spin–orbit coupling. Our own script unfolds their bands onto the host's. None of these functionals has the carriers' dynamical screening, which narrows a real doped crystal's gap, and only the hybrid has part of their exchange. The gap's narrowing by carriers missed our check: for Si in β-Ga₂O₃ and Zn in GaAs, HSE06 gave only about 12% of that inferred from measurements, and the meta-GGAs about 5%. For 11 isovalent dopants in tetrahedral hosts and In₂O₃, HSE06's change of gap, with the lattice free, always had the measured sign, and a median error of 0.02 eV, or 18% (15 to 34% in the meta-GGAs). It missed our check on the differences between one host's dopants. The array's shape matters. For 147 dopants in two shapes of cell, scaled to one concentration, r²SCAN's change of gap differed by a median of 0.012 eV (28% of it), and for one in ten by over 0.04 eV, or more than its own size. The edges are the host's own, at 0.45 of the way from Γ to X and at Γ, and each is the mean of any states that the dopant splits, at one k-point of the cell. Its own states, a split-off one or another valley may lie further into the gap."], "members": [{"member": "1.56% of the Ga sites (6.5×10²⁰ cm⁻³)", "note": "In r²SCAN, TASK and LAK it has a moment. In r²SCAN a band edge isn't well defined. In TASK and LAK other states lie between the host's edges, so the cell's own gap is narrower.", "TASK": 0.057, "LAK": 0.06}, {"member": "3.12% of the Ga sites (1.3×10²¹ cm⁻³)", "note": "In HSE06, r²SCAN, TASK and LAK it has a moment. In r²SCAN a band edge isn't well defined. In HSE06, TASK and LAK other states lie between the host's edges, so the cell's own gap is narrower.", "HSE06": 0.121, "TASK": 0.113, "LAK": 0.121}, {"member": "6.25% of the Ga sites (2.6×10²¹ cm⁻³)", "note": "In HSE06, r²SCAN, TASK and LAK it has a moment. In r²SCAN a band edge isn't well defined. In HSE06, TASK and LAK other states lie between the host's edges, so the cell's own gap is narrower.", "HSE06": 0.261, "TASK": 0.242, "LAK": 0.257}], "agreement": {"margin": 0.01, "all methods": {"on_each_member's_sign": {"agree": 3, "disagree": 0}, "on_each_pair's_order": {"agree": 3, "disagree": 0}}, "LAK against TASK": {"on_each_member's_sign": {"agree": 3, "disagree": 0}, "on_each_pair's_order": {"agree": 3, "disagree": 0}, "mean_difference": 0.00867, "mean_absolute_difference_as_percent_of_the_mean_size": 6.3, "mean_absolute_difference_in_changes_between_members_as_percent_of_their_mean_size": 6.5}, "HSE06 against TASK": {"on_each_member's_sign": {"agree": 2, "disagree": 0}, "on_each_pair's_order": {"agree": 1, "disagree": 0}, "mean_difference": 0.0135, "mean_absolute_difference_as_percent_of_the_mean_size": 7.6, "mean_absolute_difference_in_changes_between_members_as_percent_of_their_mean_size": 8.5}}}, {"quantity": "the change in the gap once the lattice is free, in eV", "methods_and_checks": ["Plane-wave PAW calculations in VASP 6.6.1 (our patched build) of ordered supercells with the undoped lattice, on r²SCAN's structures (with rVV10 in a layered host), with no spin–orbit coupling. Our own script unfolds their bands onto the host's. None of these functionals has the carriers' dynamical screening, which narrows a real doped crystal's gap, and only the hybrid has part of their exchange. The gap's narrowing by carriers missed our check: for Si in β-Ga₂O₃ and Zn in GaAs, HSE06 gave only about 12% of that inferred from measurements, and the meta-GGAs about 5%. For 11 isovalent dopants in tetrahedral hosts and In₂O₃, HSE06's change of gap, with the lattice free, always had the measured sign, and a median error of 0.02 eV, or 18% (15 to 34% in the meta-GGAs). It missed our check on the differences between one host's dopants. The array's shape matters. For 147 dopants in two shapes of cell, scaled to one concentration, r²SCAN's change of gap differed by a median of 0.012 eV (28% of it), and for one in ten by over 0.04 eV, or more than its own size. The edges are the host's own, at 0.45 of the way from Γ to X and at Γ, and each is the mean of any states that the dopant splits, at one k-point of the cell. Its own states, a split-off one or another valley may lie further into the gap. To that is added the undoped host's change of gap, in r²SCAN, under the strain that would free the doped cell."], "members": [{"member": "1.56% of the Ga sites (6.5×10²⁰ cm⁻³)", "note": "In r²SCAN, TASK and LAK it has a moment. In r²SCAN a band edge isn't well defined. In TASK and LAK other states lie between the host's edges, so the cell's own gap is narrower.", "TASK": 0.005, "LAK": 0.007}, {"member": "3.12% of the Ga sites (1.3×10²¹ cm⁻³)", "note": "In HSE06, r²SCAN, TASK and LAK it has a moment. In r²SCAN a band edge isn't well defined. In HSE06, TASK and LAK other states lie between the host's edges, so the cell's own gap is narrower.", "HSE06": 0.015, "TASK": 0.007, "LAK": 0.015}, {"member": "6.25% of the Ga sites (2.6×10²¹ cm⁻³)", "note": "In HSE06, r²SCAN, TASK and LAK it has a moment. In r²SCAN a band edge isn't well defined. In HSE06, TASK and LAK other states lie between the host's edges, so the cell's own gap is narrower.", "HSE06": 0.055, "TASK": 0.036, "LAK": 0.051}], "agreement": {"margin": 0.01, "all methods": {"on_each_member's_sign": {"agree": 1, "disagree": 0, "too_close_to_tell": 2}, "on_each_pair's_order": {"agree": 2, "disagree": 0, "too_close_to_tell": 1}}, "LAK against TASK": {"on_each_member's_sign": {"agree": 1, "disagree": 0, "too_close_to_tell": 2}, "on_each_pair's_order": {"agree": 2, "disagree": 0, "too_close_to_tell": 1}, "mean_difference": 0.00833, "mean_absolute_difference_as_percent_of_the_mean_size": 52.1, "mean_absolute_difference_in_changes_between_members_as_percent_of_their_mean_size": 41.9}, "HSE06 against TASK": {"on_each_member's_sign": {"agree": 1, "disagree": 0, "too_close_to_tell": 1}, "on_each_pair's_order": {"agree": 1, "disagree": 0}, "mean_difference": 0.0135, "mean_absolute_difference_as_percent_of_the_mean_size": 62.8, "mean_absolute_difference_in_changes_between_members_as_percent_of_their_mean_size": 37.9}}}, {"quantity": "the lattice's mean linear strain over the dopants' density, in Å³", "methods_and_checks": ["r²SCAN in VASP 6.6.1 (our patched build): the stress of an ordered supercell, relaxed at the undoped lattice, over the host's stiffness. Against measured lattices, for 17 dopants in Si, Ge, diamond, GaAs, GaSb and two oxides, the median error in the strain over the dopants' density was 0.25 Å³, or 9%, with every sign right, which passed our check. In those oxides, Nb's in SrTiO₃ was 1% too large, and Sn's in In₂O₃ 37% too small. It has no layered host."], "members": [{"member": "1.56% of the Ga sites (6.5×10²⁰ cm⁻³)", "note": "In r²SCAN, TASK and LAK it has a moment. In r²SCAN a band edge isn't well defined. In TASK and LAK other states lie between the host's edges, so the cell's own gap is narrower.", "r²SCAN": 2.39}, {"member": "3.12% of the Ga sites (1.3×10²¹ cm⁻³)", "note": "In HSE06, r²SCAN, TASK and LAK it has a moment. In r²SCAN a band edge isn't well defined. In HSE06, TASK and LAK other states lie between the host's edges, so the cell's own gap is narrower.", "r²SCAN": 2.4}, {"member": "6.25% of the Ga sites (2.6×10²¹ cm⁻³)", "note": "In HSE06, r²SCAN, TASK and LAK it has a moment. In r²SCAN a band edge isn't well defined. In HSE06, TASK and LAK other states lie between the host's edges, so the cell's own gap is narrower.", "r²SCAN": 2.32}]}]}